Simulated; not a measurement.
{"series": "on amorphous SiO₂ with 4.1 OH per nm²: SiH₂(NHtBu)₂ loses one NHtBu after another, the first as it arrives from the gas", "what_changes": "the number of ligands already lost", "about": "These values are gathered from the members' own records, and the series may have further members that aren't given here. A pair of members is compared in the methods that have both. The methods disagree on it if two put it in opposite orders, each by more than any stated margin, and it's otherwise too close to tell if one is within that margin. Signs are counted likewise. A percentage is null where the mean size is within the margin. Agreement between methods doesn't show that they're right.", "quantities": [{"quantity": "the barrier from the lowest earlier minimum on the surface to the saddle, in eV", "methods_and_checks": ["Plane-wave PAW DFT on slabs in the DFT code, with no zero-point terms. A learned potential proposed the structures, r²SCAN+rVV10 converged them, and any other method is a single point on those. This sort of step missed our check against measurements. Against 4 measured apparent activation energies, of silanes with silica's OH and of water with Al–CH₃, with zero-point terms added, r²SCAN+rVV10 was off by 0.27 eV on average (31% of their mean size), and too low in 2. On the same structures the error was 0.26 eV (30%) in HSE06-D3(BJ), 0.28 eV (33%) in rev-vdW-DF2, 0.48 eV (56%) in RPBE. Of 5 differences over 0.3 eV between those cases, r²SCAN+rVV10 had the right sign in 3, and was off by 0.45 eV (55%) on average. One reference was measured in supercritical CO₂, and one is our slope through two measured rates. No barrier of a metal precursor, or on a nitride, was checked. As a rough test of energies, one molecule's ligand exchanges in r²SCAN+rVV10 released this share of a whole cycle's measured heat, which includes the film's condensation: 72% for Al₂O₃. RPBE has no dispersion term, so can put a state that dispersion binds, as it does a large adsorbed molecule, far too high. The methods' agreement is therefore also counted without it. A value “on a cluster” is a hybrid's on the slab, corrected to the named method on a cluster that is cut from it, and so isn't independent of that hybrid's."], "members": [{"member": "0", "note": "It lies at whichever site of one amorphous patch its own search chose, so a difference from another member can be that of their sites.", "r²SCAN+rVV10": 0.38, "CCSD(T) on a cluster": 0.45, "HSE06-D3(BJ)": 0.44, "rev-vdW-DF2": 0.3, "RPBE": 0.33, "ωB97M-V": 0.44}, {"member": "1", "note": "Its own record lists a doubt. Its step draws two distant sites together, and its energies may be far lower at a closer pair. Its first exchange was kept to paired silanols, and so may be at another site than that exchange's own record has. Its largest rise ends at a product far above its lowest. It lies at whichever site of one amorphous patch its own search chose, so a difference from another member can be that of their sites.", "r²SCAN+rVV10": 0.49, "CCSD(T) on a cluster": 0.53, "HSE06-D3(BJ)": 0.51, "rev-vdW-DF2": 0.41, "RPBE": 0.68, "ωB97M-V": 0.5}], "agreement": {"margin": 0.03, "all methods but CCSD(T) on a cluster and RPBE": {"on_each_member's_sign": {"agree": 2, "disagree": 0}, "on_each_pair's_order": {"agree": 1, "disagree": 0}}, "all methods": {"on_each_member's_sign": {"agree": 2, "disagree": 0}, "on_each_pair's_order": {"agree": 1, "disagree": 0}}, "HSE06-D3(BJ) against r²SCAN+rVV10": {"on_each_member's_sign": {"agree": 2, "disagree": 0}, "on_each_pair's_order": {"agree": 1, "disagree": 0}, "mean_difference": 0.04, "mean_absolute_difference_as_percent_of_the_mean_size": 9.2, "mean_absolute_difference_in_changes_between_members_as_percent_of_their_mean_size": 36.4}, "rev-vdW-DF2 against r²SCAN+rVV10": {"on_each_member's_sign": {"agree": 2, "disagree": 0}, "on_each_pair's_order": {"agree": 1, "disagree": 0}, "mean_difference": -0.08, "mean_absolute_difference_as_percent_of_the_mean_size": 18.4, "mean_absolute_difference_in_changes_between_members_as_percent_of_their_mean_size": 0.0}, "ωB97M-V against r²SCAN+rVV10": {"on_each_member's_sign": {"agree": 2, "disagree": 0}, "on_each_pair's_order": {"agree": 1, "disagree": 0}, "mean_difference": 0.035, "mean_absolute_difference_as_percent_of_the_mean_size": 8.0, "mean_absolute_difference_in_changes_between_members_as_percent_of_their_mean_size": 45.5}, "CCSD(T) on a cluster against r²SCAN+rVV10": {"on_each_member's_sign": {"agree": 2, "disagree": 0}, "on_each_pair's_order": {"agree": 1, "disagree": 0}, "mean_difference": 0.055, "mean_absolute_difference_as_percent_of_the_mean_size": 12.6, "mean_absolute_difference_in_changes_between_members_as_percent_of_their_mean_size": 27.3}, "RPBE against r²SCAN+rVV10": {"on_each_member's_sign": {"agree": 2, "disagree": 0}, "on_each_pair's_order": {"agree": 1, "disagree": 0}, "mean_difference": 0.07, "mean_absolute_difference_as_percent_of_the_mean_size": 27.6, "mean_absolute_difference_in_changes_between_members_as_percent_of_their_mean_size": 218.2}}}, {"quantity": "the largest rise on the whole way from the reactants to the products, any desorption included, in eV", "methods_and_checks": ["Plane-wave PAW DFT on slabs in the DFT code, with no zero-point terms. A learned potential proposed the structures, r²SCAN+rVV10 converged them, and any other method is a single point on those. This sort of step missed our check against measurements. Against 4 measured apparent activation energies, of silanes with silica's OH and of water with Al–CH₃, with zero-point terms added, r²SCAN+rVV10 was off by 0.27 eV on average (31% of their mean size), and too low in 2. On the same structures the error was 0.26 eV (30%) in HSE06-D3(BJ), 0.28 eV (33%) in rev-vdW-DF2, 0.48 eV (56%) in RPBE. Of 5 differences over 0.3 eV between those cases, r²SCAN+rVV10 had the right sign in 3, and was off by 0.45 eV (55%) on average. One reference was measured in supercritical CO₂, and one is our slope through two measured rates. No barrier of a metal precursor, or on a nitride, was checked. As a rough test of energies, one molecule's ligand exchanges in r²SCAN+rVV10 released this share of a whole cycle's measured heat, which includes the film's condensation: 72% for Al₂O₃. RPBE has no dispersion term, so can put a state that dispersion binds, as it does a large adsorbed molecule, far too high. The methods' agreement is therefore also counted without it. A value “on a cluster” is a hybrid's on the slab, corrected to the named method on a cluster that is cut from it, and so isn't independent of that hybrid's."], "members": [{"member": "0", "note": "It lies at whichever site of one amorphous patch its own search chose, so a difference from another member can be that of their sites.", "r²SCAN+rVV10": 0.54, "CCSD(T) on a cluster": 0.58, "HSE06-D3(BJ)": 0.59, "rev-vdW-DF2": 0.48, "RPBE": 0.33, "ωB97M-V": 0.61}, {"member": "1", "note": "Its own record lists a doubt. Its step draws two distant sites together, and its energies may be far lower at a closer pair. Its first exchange was kept to paired silanols, and so may be at another site than that exchange's own record has. Its largest rise ends at a product far above its lowest. It lies at whichever site of one amorphous patch its own search chose, so a difference from another member can be that of their sites.", "r²SCAN+rVV10": 0.84, "CCSD(T) on a cluster": 0.79, "HSE06-D3(BJ)": 0.92, "rev-vdW-DF2": 0.69, "RPBE": 0.68, "ωB97M-V": 0.82}], "agreement": {"margin": 0.03, "all methods but CCSD(T) on a cluster and RPBE": {"on_each_member's_sign": {"agree": 2, "disagree": 0}, "on_each_pair's_order": {"agree": 1, "disagree": 0}}, "all methods": {"on_each_member's_sign": {"agree": 2, "disagree": 0}, "on_each_pair's_order": {"agree": 1, "disagree": 0}}, "HSE06-D3(BJ) against r²SCAN+rVV10": {"on_each_member's_sign": {"agree": 2, "disagree": 0}, "on_each_pair's_order": {"agree": 1, "disagree": 0}, "mean_difference": 0.065, "mean_absolute_difference_as_percent_of_the_mean_size": 9.4, "mean_absolute_difference_in_changes_between_members_as_percent_of_their_mean_size": 10.0}, "rev-vdW-DF2 against r²SCAN+rVV10": {"on_each_member's_sign": {"agree": 2, "disagree": 0}, "on_each_pair's_order": {"agree": 1, "disagree": 0}, "mean_difference": -0.105, "mean_absolute_difference_as_percent_of_the_mean_size": 15.2, "mean_absolute_difference_in_changes_between_members_as_percent_of_their_mean_size": 30.0}, "ωB97M-V against r²SCAN+rVV10": {"on_each_member's_sign": {"agree": 2, "disagree": 0}, "on_each_pair's_order": {"agree": 1, "disagree": 0}, "mean_difference": 0.025, "mean_absolute_difference_as_percent_of_the_mean_size": 6.5, "mean_absolute_difference_in_changes_between_members_as_percent_of_their_mean_size": 30.0}, "CCSD(T) on a cluster against r²SCAN+rVV10": {"on_each_member's_sign": {"agree": 2, "disagree": 0}, "on_each_pair's_order": {"agree": 1, "disagree": 0}, "mean_difference": -0.005, "mean_absolute_difference_as_percent_of_the_mean_size": 6.5, "mean_absolute_difference_in_changes_between_members_as_percent_of_their_mean_size": 30.0}, "RPBE against r²SCAN+rVV10": {"on_each_member's_sign": {"agree": 2, "disagree": 0}, "on_each_pair's_order": {"agree": 1, "disagree": 0}, "mean_difference": -0.185, "mean_absolute_difference_as_percent_of_the_mean_size": 26.8, "mean_absolute_difference_in_changes_between_members_as_percent_of_their_mean_size": 16.7}}}, {"quantity": "the reaction energy, in eV", "methods_and_checks": ["Plane-wave PAW DFT on slabs in the DFT code, with no zero-point terms. A learned potential proposed the structures, r²SCAN+rVV10 converged them, and any other method is a single point on those. This sort of step missed our check against measurements. Against 4 measured apparent activation energies, of silanes with silica's OH and of water with Al–CH₃, with zero-point terms added, r²SCAN+rVV10 was off by 0.27 eV on average (31% of their mean size), and too low in 2. On the same structures the error was 0.26 eV (30%) in HSE06-D3(BJ), 0.28 eV (33%) in rev-vdW-DF2, 0.48 eV (56%) in RPBE. Of 5 differences over 0.3 eV between those cases, r²SCAN+rVV10 had the right sign in 3, and was off by 0.45 eV (55%) on average. One reference was measured in supercritical CO₂, and one is our slope through two measured rates. No barrier of a metal precursor, or on a nitride, was checked. As a rough test of energies, one molecule's ligand exchanges in r²SCAN+rVV10 released this share of a whole cycle's measured heat, which includes the film's condensation: 72% for Al₂O₃. RPBE has no dispersion term, so can put a state that dispersion binds, as it does a large adsorbed molecule, far too high. The methods' agreement is therefore also counted without it. A value “on a cluster” is a hybrid's on the slab, corrected to the named method on a cluster that is cut from it, and so isn't independent of that hybrid's."], "members": [{"member": "0", "note": "It lies at whichever site of one amorphous patch its own search chose, so a difference from another member can be that of their sites.", "r²SCAN+rVV10": -1.37, "HSE06-D3(BJ)": -1.42, "rev-vdW-DF2": -1.32, "RPBE": -0.79, "ωB97M-V": -1.33}, {"member": "1", "note": "Its own record lists a doubt. Its step draws two distant sites together, and its energies may be far lower at a closer pair. Its first exchange was kept to paired silanols, and so may be at another site than that exchange's own record has. Its largest rise ends at a product far above its lowest. It lies at whichever site of one amorphous patch its own search chose, so a difference from another member can be that of their sites.", "r²SCAN+rVV10": 0.26, "HSE06-D3(BJ)": 0.39, "rev-vdW-DF2": 0.29, "RPBE": -0.45, "ωB97M-V": 0.28}], "agreement": {"margin": 0.03, "all methods but RPBE": {"on_each_member's_sign": {"agree": 2, "disagree": 0}, "on_each_pair's_order": {"agree": 1, "disagree": 0}}, "all methods": {"on_each_member's_sign": {"agree": 1, "disagree": 1}, "on_each_pair's_order": {"agree": 1, "disagree": 0}}, "HSE06-D3(BJ) against r²SCAN+rVV10": {"on_each_member's_sign": {"agree": 2, "disagree": 0}, "on_each_pair's_order": {"agree": 1, "disagree": 0}, "mean_difference": 0.04, "mean_absolute_difference_as_percent_of_the_mean_size": 11.0, "mean_absolute_difference_in_changes_between_members_as_percent_of_their_mean_size": 11.0}, "rev-vdW-DF2 against r²SCAN+rVV10": {"on_each_member's_sign": {"agree": 2, "disagree": 0}, "on_each_pair's_order": {"agree": 1, "disagree": 0}, "mean_difference": 0.04, "mean_absolute_difference_as_percent_of_the_mean_size": 4.9, "mean_absolute_difference_in_changes_between_members_as_percent_of_their_mean_size": 1.2}, "ωB97M-V against r²SCAN+rVV10": {"on_each_member's_sign": {"agree": 2, "disagree": 0}, "on_each_pair's_order": {"agree": 1, "disagree": 0}, "mean_difference": 0.03, "mean_absolute_difference_as_percent_of_the_mean_size": 3.7, "mean_absolute_difference_in_changes_between_members_as_percent_of_their_mean_size": 1.2}, "RPBE against r²SCAN+rVV10": {"on_each_member's_sign": {"agree": 1, "disagree": 1}, "on_each_pair's_order": {"agree": 1, "disagree": 0}, "mean_difference": -0.065, "mean_absolute_difference_as_percent_of_the_mean_size": 79.1, "mean_absolute_difference_in_changes_between_members_as_percent_of_their_mean_size": 79.1}}}]}